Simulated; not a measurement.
{"formula": "C16H12Cl3FeN2O2", "space_group": "P-1", "property": "Bader charges", "method": {"name": "r²SCAN+rVV10, with Bader's analysis of the density", "program": "our DFT code", "known_error": "In our tests on over 100 crystals, our DFT code's and VASP's mean charges of an element differed by 0.01 e in the median, and by about 0.3 e at most, in perchlorates, where our DFT code's match a calculation with all the electrons."}, "notes": ["Sites are numbered by element in the order of the structure's list, and are given only where an element's atoms differ by 0.05 e or more.", "A Bader charge is not an oxidation state: in a salt it's usually smaller, and in an alloy it also counts how the atoms share the space.", "Our own script averages the atoms' charges, and gives any maximum of the density on a bond between two like atoms of a non-metal or metalloid to those atoms.", "The remaining notes are on the crystal's structure and ground state.", "Without a U, the gap in r²SCAN+rVV10 of a compound with moments on an open d shell can be several times too narrow.", "r²SCAN+rVV10 can choose the wrong magnetic order, or give one to a crystal that really has none."], "structure": {"cell": {"a": 7.074, "b": 9.173, "c": 13.011, "alpha": 106.41, "beta": 100.18, "gamma": 95.03}, "sites": [["N", "2i", 0.1265, 0.2819, 0.0528], ["N", "2i", 0.1631, 0.2159, 0.8468], ["H", "2i", 0.0505, 0.3777, 0.5445], ["H", "2i", 0.1378, 0.4577, 0.1936], ["H", "2i", 0.119, 0.4906, 0.7211], ["H", "2i", 0.2018, 0.3008, 0.3846], ["H", "2i", 0.1526, 0.4479, 0.919], ["H", "2i", 0.3311, 0.0509, 0.572], ["H", "2i", 0.3224, 0.2341, 0.7323], ["H", "2i", 0.3584, 0.4627, 0.0959], ["H", "2i", 0.4136, 0.2741, 0.0377], ["H", "2i", 0.385, 0.4063, 0.8947], ["H", "2i", 0.4085, 0.1582, 0.2422], ["H", "2i", 0.4643, 1.0197, 0.9006], ["Fe", "2i", 0.0355, 0.8954, 0.0856], ["C", "2i", 0.0004, 0.2667, 0.4837], ["C", "2i", 0.0201, 0.0821, 0.3117], ["C", "2i", 0.0578, 0.3495, 0.1357], ["C", "2i", 0.0852, 0.224, 0.3941], ["C", "2i", 0.1228, 0.7061, 0.842], ["C", "2i", 0.1328, 0.0179, 0.6743], ["C", "2i", 0.15, 0.8324, 0.5044], ["C", "2i", 0.196, 0.6062, 0.7606], ["C", "2i", 0.2152, 0.9735, 0.5816], ["C", "2i", 0.2109, 0.164, 0.7536], ["C", "2i", 0.2221, 0.8574, 0.8948], ["C", "2i", 0.2559, 0.3659, 0.9198], ["C", "2i", 0.3046, 0.3511, 0.0346], ["C", "2i", 0.3638, 0.6545, 0.7319], ["C", "2i", 0.3897, 0.9033, 0.8622], ["C", "2i", 0.4606, 0.8037, 0.7813], ["O", "2i", 0.0987, 0.0483, 0.226], ["O", "2i", 0.1534, 0.958, 0.9699], ["Cl", "2i", 0.2491, 0.7782, 0.3885], ["Cl", "2i", 0.2811, 0.752, 0.1179], ["Cl", "2i", 0.4556, 0.5263, 0.6332]], "relaxed_in": "r²SCAN+rVV10", "starting_structure": "a measured one from the Crystallography Open Database"}, "values": {"mean_charges_e": {"N": -1.31, "H": 0.07, "Fe": 1.77, "C": 0.22, "O": -1.23, "Cl": -0.39}, "charges_of_unlike_sites_e": {"H1": 0.07, "H2": 0.08, "H3": 0.06, "H4": 0.08, "H5": 0.05, "H6": 0.08, "H7": 0.08, "H8": 0.05, "H9": 0.07, "H10": 0.04, "H11": 0.12, "H12": 0.1, "C1": 0.0, "C2": 0.73, "C3": 0.71, "C4": -0.02, "C5": 0.01, "C6": 0.01, "C7": 0.05, "C8": 0.0, "C9": 0.02, "C10": 0.7, "C11": 0.65, "C12": 0.36, "C13": 0.35, "C14": 0.04, "C15": -0.02, "C16": 0.0, "Cl1": -0.26, "Cl2": -0.67, "Cl3": -0.26}, "mean_basin_volumes_Å3": {"N": 12.4, "H": 6.4, "Fe": 8.5, "C": 9.4, "O": 13.5, "Cl": 32.2}}, "ground_state": {"method": "r²SCAN+rVV10", "program": "our DFT code", "energy_above_hull_meV_per_atom": 280, "magnetic_order": "antiferromagnetic"}, "notes_on_the_results": {"notes": ["The basins leave out 3% of the cell, where the density is under 0.001 electrons per bohr³.", "The remaining notes are on the crystal's structure and ground state.", "Its volume ends 5% smaller than in the measured structure from which it began. The calculation leaves out thermal and zero-point expansion."]}, "run_times": {"this_property": ["Our DFT code, r²SCAN+rVV10 single point with Bader charges (144 atoms, 36 k-points, spin-polarised): 12 min on 16 vCPUs (Intel Xeon)."]}}